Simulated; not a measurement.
{"material": "amorphous Si₅₅Ge₃₄Ca₁₁ oxide", "nominal_atomic_percent": {"Ca": 3.81, "Ge": 11.76, "O": 65.4, "Si": 19.03}, "how_its_cells_were_made": "The learned potential PET-MAD-S 1.6 cooled 6 melts of about 100 atoms (starting temperature 3900 to 4500 K) at 87 to 98 K/ps, with its pressure corrected to DFT's, to 45% of their starting temperature, and then to 300 K in a few ps. VASP, in r²SCAN+rVV10 without spin, then relaxed each glass's atoms and volume at 0 K. Springs kept the hot anions from pairing. So fast a quench leaves more disorder than a real glass has, and the composition may really crystallise or unmix.", "cell": "Number 3 of 6. One cell's values scatter about the glass's.", "atoms_in_the_cell": {"Ca": 4, "Ge": 11, "O": 64, "Si": 19}, "structure": {"method": "A learned potential's quench, last relaxed in r²SCAN+rVV10 by our DFT code.", "cubic_cell_side_angstrom": 11.317, "positions_angstrom": {"Ca": [[8.92, 9.21, 9.54], [10.42, 3.43, 8.22], [2.08, 9.47, 2.34], [9.86, 9.39, 1.57]], "Ge": [[5.98, 11.02, 2.89], [8.45, 1.42, 4.13], [6.01, 4.96, 9.87], [0.49, 6.85, 2.75], [0.52, 10.93, 10.32], [3.54, 3.46, 0.16], [1.75, 5.74, 7.45], [1.42, 0.81, 5.18], [4.7, 6.58, 7.58], [9.76, 5.04, 11.06], [3.74, 9.94, 4.98]], "O": [[1.83, 3.39, 11.11], [5.55, 1.37, 6.18], [3.19, 9.19, 9.38], [10.4, 5.93, 3.28], [3.57, 8.35, 4.22], [0.4, 1.57, 4.01], [0.39, 1.39, 10.14], [0.46, 0.63, 6.63], [4.25, 1.9, 11.28], [6.08, 0.62, 1.41], [1.74, 5.69, 2.43], [11.01, 6.26, 10.87], [3.18, 6.1, 8.34], [4.67, 10.69, 10.86], [3.44, 8.7, 0.79], [8.2, 5.58, 4.78], [6.1, 7.67, 4.31], [8.45, 8.09, 0.11], [1.76, 4.18, 6.66], [4.8, 10.87, 8.05], [10.14, 7.17, 5.62], [5.8, 2.67, 8.3], [6.92, 3.65, 6.07], [3.09, 9.52, 6.66], [0.24, 10.78, 2.29], [6.77, 7.05, 1.89], [0.4, 5.44, 8.49], [2.16, 10.7, 4.54], [2.67, 1.88, 5.69], [1.38, 7.1, 6.48], [10.33, 10.33, 10.87], [8.47, 3.14, 4.05], [9.35, 5.33, 9.32], [6.6, 1.07, 10.25], [1.99, 10.65, 11.22], [5.91, 5.49, 8.19], [7.01, 9.61, 2.63], [6.54, 6.39, 10.68], [0.22, 2.0, 1.47], [8.65, 7.88, 3.55], [7.26, 10.97, 7.33], [10.46, 3.44, 10.91], [4.32, 3.71, 6.38], [9.47, 0.82, 2.85], [8.52, 5.45, 0.85], [6.89, 0.69, 4.0], [4.34, 10.73, 3.33], [4.41, 4.53, 10.42], [7.24, 3.68, 10.08], [5.1, 8.23, 7.92], [9.55, 3.93, 6.4], [3.68, 3.96, 1.81], [10.35, 7.85, 8.67], [0.83, 7.97, 4.13], [5.42, 10.16, 5.59], [0.31, 8.06, 1.58], [4.43, 6.4, 5.88], [2.76, 4.08, 4.23], [0.02, 9.4, 6.26], [9.74, 10.9, 7.84], [0.81, 10.34, 8.69], [8.97, 1.02, 5.78], [4.25, 6.02, 3.31], [8.36, 1.81, 8.37]], "Si": [[2.88, 3.47, 5.71], [5.37, 0.73, 11.29], [7.02, 2.28, 9.27], [5.67, 2.89, 6.69], [3.98, 9.45, 8.01], [9.34, 6.6, 4.33], [11.3, 10.57, 7.35], [7.59, 6.81, 0.52], [10.64, 6.44, 9.26], [5.74, 11.2, 6.77], [0.27, 7.92, 5.66], [4.59, 7.11, 4.43], [8.35, 4.07, 5.4], [7.08, 8.06, 3.1], [3.35, 9.71, 10.92], [3.09, 4.96, 2.93], [11.11, 0.93, 2.63], [8.58, 0.57, 7.26], [0.46, 2.53, 11.3]]}}, "density": {"method": "The volume that VASP's r²SCAN+rVV10 gave after the learned potential's quench.", "known_error": "It was 4% from the measured density (root mean square) in 45 oxide glasses and dense films.", "g_per_cm3": 2.88}, "thermal_conductivity": {"method": "Calculated by the harmonic theory of Allen and Feldman, in r²SCAN+rVV10 without spin, by our plane-wave PAW DFT code. That relaxed the cell's atoms again at its volume, to 0.003 eV/Å, and found its force constants by perturbation theory, at 500 eV and Γ. They were interpolated to 4×4×4 wavevectors, with the long-ranged forces of the Born charges. A mode's diffusivity sums its couplings to the others by the heat flux, and we gave that sum's delta function a Gaussian's standard deviation of 1.4 meV, which is four spacings of the lower half of the modes. The modes have Bose–Einstein statistics, and the structure is frozen at every temperature. Anharmonicity, the long free paths of sound waves, any electrons' heat and a film's interfaces are left out.", "known_error": "It usually reads low, and it failed its check on films. For about 55 bulk oxide glasses at room temperature, it gave a median 0.8 of the measured value, and 0.65 to 1.1 for eight in ten. About a quarter of those were measured as diffusivities, which we multiplied by our own heat capacities. For 19 oxide and nitride films the median was 0.8 too, but that range was 0.5 to 1.6, and it predicted the changes between one laboratory's films no better than assuming none. In–Zn and In–Ga–Zn oxides read 0.45 to 0.75, and no oxide of Hf or Zr could be checked. Other temperatures are nearly unchecked, and the cold values can be much lower still, as Si₃N₄'s was at 100 K.", "at_300_k_w_per_m_k": 0.699, "along_x_y_and_z_at_300_k_w_per_m_k": [0.633, 0.725, 0.738], "by_temperature_w_per_m_k": {"100 K": 0.411, "150 K": 0.532, "200 K": 0.608, "250 K": 0.66, "300 K": 0.699, "400 K": 0.752, "500 K": 0.785, "600 K": 0.808}}, "dielectric_response": {"method": "Perturbation theory in r²SCAN+rVV10 by our DFT code, on a shifted 2×2×2 mesh, with the ions' part from the harmonic modes at Γ. One soft mode can dominate that part in a cell.", "known_error": "These weren't themselves checked against measurements. In 356 oxide cells both constants were a median 2% above those of a method in VASP, whose static constant erred by about 25% against measured oxides. That one was 1.6 to 1.8 times too high for five of nine films with much La or Zr, and only 0.4 to 0.6 of the four highest measured constants, those of Nb₂O₅, SrTa₂O₆, LaLuO₃ and a bismuth borate.", "electronic_dielectric_constant": 2.43, "static_dielectric_constant": 5.2, "mean_born_charges_e": {"Ca": 2.33, "Ge": 3.25, "O": -1.67, "Si": 3.24}}, "run_times": ["r²SCAN+rVV10 relaxation, perturbation theory with a field and Allen–Feldman sums in our DFT code (98 atoms): 480 s on 16 vCPUs (AMD EPYC)."]}